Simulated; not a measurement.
{"title": "GaCl₃(g) + NH₂* → NH(GaCl₂)* + HCl(g), at a surface In atom on otherwise H-covered InN(0001)", "sort": "exchange with a surface group", "process": "epitaxy on InN from the vapour, or its doping, pretreatment or contamination", "equation": "GaCl₃(g) + NH₂* → NH(GaCl₂)* + HCl(g)", "surface": "H-covered InN(0001): the face that ends in In. Three top atoms in four bear H, except at the reacting site. The site is two neighbouring top atoms (In and In), of which the first bears NH₂ and the second H. The step takes place at the first of those two atoms. In the equation, * marks a group on the surface.", "molecules": ["gallium trichloride"], "series": [{"series": "exchange with a surface group, as the crystal changes (reaction: GaCl₃(g) + NH₂* → NH(GaCl₂)* + HCl(g); face: (0001); cover of the other sites: H; other atom's group: H)", "what_changes": "the crystal", "here": "InN, at a surface In atom, with one top atom in four uncovered"}, {"series": "exchange with a surface group, as the reaction changes (crystal: InN; face: (0001); cover of the other sites: H; other atom's group: H; at a surface In atom, with one top atom in four uncovered)", "what_changes": "the reaction", "here": "GaCl₃(g) + NH₂* → NH(GaCl₂)* + HCl(g)"}], "method": {"slab": "The slab has 8 atomic layers, and was built at the bulk's r²SCAN+rVV10 lattice constants. Its lowest two layers are held, as is the underside's ending of H on three dangling bonds in four and BF₃ on the fourth. The top's reconstruction and cover were chosen, and weren't tested against others. For this record DFT relaxed all but the 45 held atoms of the slab's 128 (In₄₈B₃N₄₉H₁₉F₉), in a periodic cell of 12.25 by 12.25 Å at 120° (1.30 nm²) that is 30 Å high.", "dft": "Plane-wave PAW DFT in our DFT code, with a cutoff of 570 eV (around which the plane waves fade out), a 2×2 mesh of k-points shifted from Γ by 0.5 and 0.5 of a step, Gaussian smearing of 0.02 eV and a dipole correction. Each gas is one molecule in a box, at the same cutoff. Structures were converged on r²SCAN+rVV10's own forces, to 0.03 eV/Å unless a doubt says otherwise, by our optimiser, in which a learned potential only chooses the next point. Each energy is then a single point with a search for lower electronic states, magnetic ones included. The values in HSE06-D3(BJ), rev-vdW-DF2 and RPBE are such single points on r²SCAN+rVV10's structures, and not those methods' own minima or saddles. RPBE has no dispersion term, so can put a state that dispersion binds, as it does a large adsorbed molecule, far too high.", "search": "Paths were searched with the potential PET-MAD (PET-MAD-S 1.6, learned from r²SCAN without spin), with D3(BJ) added. From 2 choices of reacting atoms it relaxed 176 poses with the bonds half made, tried to climb from 29 of them to saddles, and drove the bonds from 26 other starts, and found 3 paths, repeats included. 3 of the lowest paths were then tried in DFT. The record gives one that runs downhill from the gas if there is one, and otherwise the lowest, preferring those without side reactions. Each saddle has a negative curvature in DFT, and was followed down on both sides. A lower path, or another reaction altogether, may exist. Any barrier between the gas and the path's start wasn't searched for in DFT.", "zero_point_terms": "They are harmonic, from the vibrations of 9 atoms at and around the reacting bonds, with all the others held. Each is for r²SCAN+rVV10's own states, and needn't suit a method whose value is between others.", "warnings": "The optimiser's points go through the program's interface for dynamics, which can warn of a trajectory's energy whenever the search jumps to an unrelated structure. A real change of electronic state at a given structure shows against its single point, and is then listed as a doubt."}, "known_errors": ["This sort of step hasn't been checked against measurements. Where 17 of our saddles' energies from the gas were set against experiments, mostly for small molecules on silicon and metals, r²SCAN+rVV10 was off by 0.38 eV on average (70% of their mean size), and too low in 16. On the same structures the error was 0.30 eV (55%) in rev-vdW-DF2, 0.28 eV (51%) in RPBE.", "In 94 random steps of this kind, a second search with two to four times the tries found a path more than 0.1 eV lower, or one with no barrier, in 6, where barriers averaged 1.0 eV. Six slower ones hadn't ended, and neither search can find a mechanism that wasn't among its routes.", "On our structures, mostly of non-metals, VASP's single points repeated 133 of r²SCAN+rVV10's barriers to 0.008 eV on average (1% of their mean size), and 159 reaction energies to 0.012 eV (1%). A finer k-mesh moved such values by under 0.01 eV on average (under 1%), and by 0.17 eV at most.", "Energies are electronic ones, extrapolated to no smearing, with no zero-point, thermal or entropy terms and no spin–orbit coupling. They hold for this slab and coverage, and the slab's size wasn't varied for this case."], "doubts": ["Some of these results are doubtful; see the notes after them."], "reacting_bonds": {"site_and_mechanism": "the two bonds swap partners", "bonds_to_form": ["Ga129–N126", "Cl130–H128"], "bonds_to_break": ["N126–H128"], "bonds_free_to_break_or_stay": ["Ga129–Cl130"]}, "outcome": "Two saddles were found on the path. The path's largest rise is from intermediate 1 to the products apart.", "values": [{"quantity": "barrier, with further reactions", "definition": "The energy of saddle 2 less that of intermediate 1. It's the path's largest rise from a minimum to a later saddle. It isn't that of the equation as written, since other bonds have changed too (in intermediate 1, In10–Cl132, H119–Ga129 and H121–Ga129 formed, and Ga129–Cl132 parted).", "eV": {"r²SCAN+rVV10": 2.73, "HSE06-D3(BJ)": 2.73, "rev-vdW-DF2": 2.49, "RPBE": 2.24}, "agreement": "The slab's 3 methods with dispersion span 0.24 eV, or 9% of r²SCAN+rVV10's value.", "zero_point_term_to_add_eV": {"r²SCAN+rVV10": -0.18}}, {"quantity": "saddle's energy from the gas", "definition": "The energy of saddle 2 less that of the reactants apart. It's negative where the saddle lies below the gas's level.", "eV": {"r²SCAN+rVV10": -0.43, "HSE06-D3(BJ)": -0.61, "rev-vdW-DF2": -0.25, "RPBE": 0.46}, "agreement": "The slab's 3 methods with dispersion agree on the sign, and span 0.36 eV, or 84% of r²SCAN+rVV10's value. RPBE, without dispersion, has the opposite sign to r²SCAN+rVV10.", "zero_point_term_to_add_eV": {"r²SCAN+rVV10": -0.13}}, {"quantity": "reverse barrier, out of an earlier well, with further reactions", "definition": "The energy of saddle 1 less that of intermediate 1. It's the largest such rise on the way back from the path's end. Intermediate 1 comes before the step's own change is complete, and from the path's end back to it the largest rise is only 0.04 eV in r²SCAN+rVV10. It isn't that of the equation as written, since other bonds have changed too (in intermediate 1, In10–Cl132, H119–Ga129 and H121–Ga129 formed, and Ga129–Cl132 parted).", "eV": {"r²SCAN+rVV10": 1.39, "HSE06-D3(BJ)": 1.39, "rev-vdW-DF2": 1.22, "RPBE": 1.05}, "agreement": "The slab's 3 methods with dispersion span 0.17 eV, or 12% of r²SCAN+rVV10's value.", "zero_point_term_to_add_eV": {"r²SCAN+rVV10": -0.01}}, {"quantity": "largest rise, with further reactions", "definition": "Each method's own largest rise from one state to a later one, between the reactants and the products, among the states that it calculated. In r²SCAN+rVV10 it's from intermediate 1 to the products apart. It isn't that of the equation as written, since other bonds have changed too (in intermediate 1, In10–Cl132, H119–Ga129 and H121–Ga129 formed, and Ga129–Cl132 parted).", "eV": {"r²SCAN+rVV10": 2.93, "HSE06-D3(BJ)": 2.97, "rev-vdW-DF2": 2.65, "RPBE": 2.24}, "agreement": "The slab's 3 methods with dispersion span 0.32 eV, or 11% of r²SCAN+rVV10's value.", "zero_point_term_to_add_eV": {"r²SCAN+rVV10": -0.2}}, {"quantity": "adsorption energy", "definition": "The energy of the adsorbed complex less that of the reactants apart. It's negative where the gas binds. The value includes a change of the surface's own, in which In6–N126 parted. Only places near the reacting sites were searched.", "eV": {"r²SCAN+rVV10": -2.31, "HSE06-D3(BJ)": -2.51, "rev-vdW-DF2": -2.03, "RPBE": -1.27}, "agreement": "The slab's 3 methods with dispersion agree on the sign, and span 0.48 eV, or 21% of r²SCAN+rVV10's value. RPBE, without dispersion, has the same sign as r²SCAN+rVV10.", "zero_point_term_to_add_eV": {"r²SCAN+rVV10": 0.04}}, {"quantity": "reaction energy", "definition": "The energy of the products apart less that of the reactants apart. It's negative where the step releases energy. The surface after was relaxed from this path's end, and may not be in its lowest form.", "eV": {"r²SCAN+rVV10": -0.23, "HSE06-D3(BJ)": -0.38, "rev-vdW-DF2": -0.08, "RPBE": 0.41}, "agreement": "The slab's 3 methods with dispersion agree on the sign, and span 0.30 eV, or 130% of r²SCAN+rVV10's value. RPBE, without dispersion, has the opposite sign to r²SCAN+rVV10.", "zero_point_term_to_add_eV": {"r²SCAN+rVV10": -0.16}}, {"quantity": "reaction energy before anything leaves", "definition": "The energy of the path's end less that of the reactants apart.", "eV": {"r²SCAN+rVV10": -0.47, "HSE06-D3(BJ)": -0.65, "rev-vdW-DF2": -0.3, "RPBE": 0.43}, "agreement": "The slab's 3 methods with dispersion agree on the sign, and span 0.35 eV, or 74% of r²SCAN+rVV10's value. RPBE, without dispersion, has the opposite sign to r²SCAN+rVV10.", "zero_point_term_to_add_eV": {"r²SCAN+rVV10": -0.11}}, {"quantity": "desorption energy of what leaves", "definition": "The energy of the products apart less that of the path's end. It includes the surface's relaxation afterwards, and no barrier to it was searched for.", "eV": {"r²SCAN+rVV10": 0.24, "HSE06-D3(BJ)": 0.27, "rev-vdW-DF2": 0.22, "RPBE": -0.02}, "agreement": "The slab's 3 methods with dispersion agree on the sign, and span 0.05 eV, or 21% of r²SCAN+rVV10's value.", "zero_point_term_to_add_eV": {"r²SCAN+rVV10": -0.04}}], "notes": ["Where two minima follow each other on the path, the saddle between them wasn't located. They can differ in conformation or in bonding.", "No rate is given, since the barrier or the vibrations that were calculated don't support one."], "states": {"about": "All of these are r²SCAN+rVV10's, unless a key names another method. An atom's number is its place in the cell, and a bonded neighbour is any atom within about 1.3 times the sum of the covalent radii, which at a saddle can be a mere contact. Energies count from the surface before the step, with any arriving gas far away. An imaginary wavenumber is from DFT's curvature along a direction that the optimiser's model gave, so its size is a lower limit. Stiff vibrations are the harmonic ones above 1300 cm⁻¹, of the atoms around the reacting bonds alone. A slab's gap and edges are those of the whole thin slab at its k-points, surface states and underside included, so they aren't the material's own. Those points omit Γ, so they can overstate even the slab's gap, and serve only to compare states. Where a molecule has no bound empty level, its LUMO is a state of its box. The dipole is the whole cell's, and is positive where its positive end is on top.", "in_order": [{"state": "the surface before the step", "is": "a minimum", "lengths_Å": {"N126–H128": 1.02}, "stiff_vibrations_per_cm": [1536, 3425, 3518], "bonded_neighbours_Å": {"N126": "H128 1.02, H127 1.02, In6 2.28, In1 2.28", "H128": "N126 1.02"}, "bader_charges_e": {"N126": -1.27, "H128": 0.39}, "gap_eV": {"r²SCAN+rVV10": 1.36, "HSE06-D3(BJ)": 1.98}, "band_edges_from_the_vacuum_eV": {"r²SCAN+rVV10": {"highest_filled": -6.23, "lowest_empty": -4.87}, "HSE06-D3(BJ)": {"highest_filled": -6.67, "lowest_empty": -4.68}}, "dipole_e_Å": 1.06}, {"state": "the arriving gas", "is": "a molecule of GaCl₃", "lengths_Å": {"Ga129–Cl130": 2.1}, "bonded_neighbours_Å": {"Ga129": "Cl131 2.10, Cl130 2.10, Cl132 2.10", "Cl130": "Ga129 2.10"}, "bader_charges_e": {"Ga129": 1.61, "Cl130": -0.54}, "homo_lumo_gap_eV": {"r²SCAN+rVV10": 5.66, "HSE06-D3(BJ)": 6.61}}, {"state": "the adsorbed complex", "is": "a minimum off the path, the lowest that was found with the gas whole, which may lie at another site", "energy_eV": -2.31, "lengths_Å": {"Ga129–Cl130": 2.13, "Ga129–N126": 1.95, "Cl131–In6": 2.54}, "stiff_vibrations_per_cm": [1551, 3384, 3459], "bonded_neighbours_Å": {"In6": "N16 2.13, N17 2.13, N20 2.15, Cl131 2.54", "N126": "H127 1.02, H128 1.02, Ga129 1.95, In1 2.23", "Ga129": "N126 1.95, Cl130 2.13, Cl132 2.13, Cl131 2.33", "Cl130": "Ga129 2.13", "Cl131": "Ga129 2.33, In6 2.54"}, "bader_charges_e": {"In6": 1.56, "N126": -1.29, "Ga129": 1.68, "Cl130": -0.59, "Cl131": -0.62, "sum over the atoms from the gas": -0.12}, "gap_eV": {"r²SCAN+rVV10": 1.37, "HSE06-D3(BJ)": 2.0}, "dipole_e_Å": 0.4, "other_bonds_since_the_reactants": "In6–Cl131 formed, and In6–N126 parted"}, {"state": "the path's start", "is": "a minimum", "energy_eV": -2.27, "lengths_Å": {"Ga129–N126": 1.96, "Cl130–H128": 3.92, "N126–H128": 1.02, "Ga129–Cl130": 2.13}, "other_bonds_since_the_reactants": "In10–Cl132 formed, and In1–N126 parted"}, {"state": "saddle 1", "is": "a saddle", "energy_eV": -1.77, "lengths_Å": {"Ga129–N126": 1.98, "Cl130–H128": 4.11, "N126–H128": 1.02, "Ga129–Cl130": 2.18}, "angles_deg": {"H128–N126–Ga129": 103, "Cl130–Ga129–N126": 114, "N126–H128–Cl130": 46, "Ga129–Cl130–H128": 28}, "imaginary_wavenumber_per_cm": 51, "stiff_vibrations_per_cm": [1549, 3407, 3486], "bonded_neighbours_Å": {"N126": "H127 1.02, H128 1.02, Ga129 1.98, In6 2.21", "H128": "N126 1.02", "Ga129": "H121 1.97, N126 1.98, Cl131 2.17, Cl130 2.18, Cl132 2.50", "Cl130": "Ga129 2.18"}, "bader_charges_e": {"N126": -1.28, "H128": 0.41, "Ga129": 1.65, "Cl130": -0.59}, "gap_eV": {"r²SCAN+rVV10": 1.38, "HSE06-D3(BJ)": 2.01}, "dipole_e_Å": 0.23, "other_bonds_since_the_reactants": "In10–Cl132 and H121–Ga129 formed, and In1–N126 parted"}, {"state": "intermediate 1", "is": "a minimum", "energy_eV": -3.16, "lengths_Å": {"Ga129–N126": 1.96, "Cl130–H128": 5.82, "N126–H128": 1.02, "Ga129–Cl130": 3.47}, "stiff_vibrations_per_cm": [1546, 3355, 3501], "bonded_neighbours_Å": {"N126": "H127 1.02, H128 1.02, Ga129 1.96, In6 2.21", "H128": "N126 1.02", "Ga129": "H121 1.63, H119 1.65, N126 1.96, Cl131 2.12", "Cl130": "In5 2.39"}, "bader_charges_e": {"N126": -1.31, "H128": 0.43, "Ga129": 1.5, "Cl130": -0.65}, "gap_eV": {"r²SCAN+rVV10": 1.37, "HSE06-D3(BJ)": 1.99}, "dipole_e_Å": 0.49, "other_bonds_since_the_reactants": "In5–Cl130, In10–Cl132, H119–Ga129 and H121–Ga129 formed, and In1–N126 and Ga129–Cl132 parted"}, {"state": "intermediate 2", "is": "a minimum", "energy_eV": -3.11, "lengths_Å": {"Ga129–N126": 1.94, "Cl130–H128": 5.8, "N126–H128": 1.02, "Ga129–Cl130": 4.55}, "other_bonds_since_the_reactants": "In5–Cl130, In10–Cl132 and H121–Ga129 formed, and In1–N126 parted"}, {"state": "saddle 2", "is": "a saddle", "energy_eV": -0.43, "lengths_Å": {"Ga129–N126": 1.81, "Cl130–H128": 1.29, "N126–H128": 2.76, "Ga129–Cl130": 3.91}, "angles_deg": {"H128–N126–Ga129": 98, "Cl130–Ga129–N126": 61, "N126–H128–Cl130": 110, "Ga129–Cl130–H128": 62}, "imaginary_wavenumber_per_cm": 205, "stiff_vibrations_per_cm": [2826, 3539], "bonded_neighbours_Å": {"N126": "H127 1.01, Ga129 1.81, In6 2.06", "H128": "Cl130 1.29", "Ga129": "H121 1.73, N126 1.81, Cl131 2.12, Cl132 2.37", "Cl130": "H128 1.29"}, "bader_charges_e": {"N126": -1.45, "H128": 0.31, "Ga129": 1.59, "Cl130": -0.33}, "gap_eV": {"r²SCAN+rVV10": 1.06, "HSE06-D3(BJ)": 1.8}, "dipole_e_Å": 0.34, "other_bonds_since_the_reactants": "In10–Cl132 and H121–Ga129 formed, and In1–N126 parted"}, {"state": "the path's end", "is": "a minimum", "energy_eV": -0.47, "lengths_Å": {"Ga129–N126": 1.81, "Cl130–H128": 1.3, "N126–H128": 3.4, "Ga129–Cl130": 3.7}, "stiff_vibrations_per_cm": [2605, 3504], "bonded_neighbours_Å": {"N126": "H127 1.02, Ga129 1.81, In6 2.07", "H128": "Cl130 1.30", "Ga129": "H121 1.72, N126 1.81, Cl131 2.12, Cl132 2.39", "Cl130": "H128 1.30"}, "bader_charges_e": {"N126": -1.43, "H128": 0.31, "Ga129": 1.58, "Cl130": -0.35}, "gap_eV": {"r²SCAN+rVV10": 1.08, "HSE06-D3(BJ)": 1.82}, "dipole_e_Å": 0.35, "other_bonds_since_the_reactants": "In10–Cl132 and H121–Ga129 formed, and In1–N126 parted"}, {"state": "the surface after the step", "is": "a minimum", "lengths_Å": {"Ga129–N126": 1.81}, "stiff_vibrations_per_cm": [3526], "bonded_neighbours_Å": {"N126": "H127 1.01, Ga129 1.81, In6 2.07", "Ga129": "H121 1.70, N126 1.81, Cl131 2.13, Cl132 2.39"}, "bader_charges_e": {"N126": -1.43, "Ga129": 1.58}, "gap_eV": {"r²SCAN+rVV10": 1.13, "HSE06-D3(BJ)": 1.87}, "band_edges_from_the_vacuum_eV": {"r²SCAN+rVV10": {"highest_filled": -6.75, "lowest_empty": -5.63}, "HSE06-D3(BJ)": {"highest_filled": -7.34, "lowest_empty": -5.47}}, "dipole_e_Å": 0.51, "other_bonds_since_the_reactants": "In10–Cl132 and H121–Ga129 formed, and In1–N126 parted"}, {"state": "the leaving gas", "is": "a molecule of HCl", "lengths_Å": {"Cl130–H128": 1.28}, "stiff_vibrations_per_cm": [2969], "bonded_neighbours_Å": {"H128": "Cl130 1.28", "Cl130": "H128 1.28"}, "bader_charges_e": {"H128": 0.29, "Cl130": -0.29}, "homo_lumo_gap_eV": {"r²SCAN+rVV10": 7.77, "HSE06-D3(BJ)": 8.29}}]}, "structures": {"about": "Positions in Å of the reacting groups and the atoms that hold them, with the vacuum along +z. The slab is periodic in its plane, so two bonded atoms may be printed a cell apart. The minima and saddles are r²SCAN+rVV10's.", "the path's start": "In6 4.06 3.57 17.20; In10 4.08 7.08 17.10; H121 7.13 5.19 19.12; N126 4.06 3.50 19.42; H127 4.86 2.93 19.68; H128 3.23 2.95 19.67; Ga129 4.08 4.96 20.73; Cl130 -6.34 4.85 21.81; Cl131 2.25 4.91 21.83; Cl132 4.10 6.99 19.65", "saddle 1": "In6 4.09 3.56 17.21; In10 4.09 7.08 17.13; H121 6.65 5.39 19.00; N126 4.39 3.53 19.40; H127 4.81 2.62 19.64; H128 3.48 3.54 19.86; Ga129 5.44 4.83 20.46; Cl130 -4.90 4.06 21.15; Cl131 4.28 5.08 22.27; Cl132 4.31 6.89 19.59", "saddle 2": "In6 4.07 3.53 17.27; In10 4.09 7.09 17.13; H121 6.82 5.29 19.06; N126 4.29 3.80 19.30; H127 3.98 3.09 19.95; H128 2.00 4.58 20.65; Ga129 5.42 5.00 20.04; Cl130 2.07 4.21 21.88; Cl131 6.19 5.09 22.01; Cl132 4.41 7.11 19.63", "the path's end": "In6 4.07 3.54 17.29; In10 4.08 7.09 17.13; H121 6.81 5.28 19.06; N126 4.51 3.59 19.30; H127 3.79 3.26 19.94; H128 1.63 4.89 20.55; Ga129 5.43 4.97 20.04; Cl130 2.15 4.51 21.68; Cl131 6.17 5.18 22.01; Cl132 4.32 7.04 19.63"}, "notes_on_the_results": {"doubts": ["As relaxed, the surface differs from the surface as it was built and described: it has gained 1 In–N bond.", "By intermediate 1, In10–Cl132, H119–Ga129 and H121–Ga129 formed, and Ga129–Cl132 parted too. The equation doesn't show that, and the energies include it.", "At saddle 2 none of the step's own bonds is clearly forming or breaking: each is either well beyond a bond's length or little changed by the unstable mode, in which H128 moves most. So it's either a very loose saddle or that of another motion on the way, such as a group's turning. Values that rest on it are this path's, and a better path may lie lower.", "The barrier counts from a well 0.85 eV below the whole adsorbed gas, in which a ligand has passed to the surface (In5–Cl130 formed). It isn't that of a direct exchange."]}, "run_times": ["relaxations with the learned potential PET-MAD and D3(BJ) (128 atoms): 89 s on 8 vCPUs (Intel Xeon).", "search for the step's paths with the learned potential PET-MAD and D3(BJ) (132 atoms): 9,192 s on 16 vCPUs (AMD EPYC).", "r²SCAN+rVV10 relaxation in our DFT code, with the learned potential PET-MAD choosing the steps, 3 runs (128 to 132 atoms): 77 to 257 s each on 16 vCPUs (AMD EPYC, Intel Xeon).", "r²SCAN+rVV10 single point in our DFT code, with a search for lower electronic states, 9 runs (128 to 132 atoms): 166 to 462 s each on 16 vCPUs (AMD EPYC, Intel Xeon, Intel Xeon 6975P-C, Intel Xeon Platinum 8488C).", "r²SCAN+rVV10 relaxation of a molecule in our DFT code, with the learned potential PET-MAD choosing the steps, 2 runs (2 to 4 atoms): 28 to 52 s each on 8 vCPUs (AMD EPYC, Intel Xeon).", "r²SCAN+rVV10 single point of a molecule in our DFT code, with a search for lower electronic states, 2 runs (2 to 4 atoms): 19 to 22 s each on 8 vCPUs (AMD EPYC, AMD EPYC 9755).", "r²SCAN+rVV10 search for saddles and their ends in our DFT code, with the learned potential PET-MAD choosing the steps, 3 runs (132 atoms): 942 to 3,608 s each on 16 vCPUs (AMD EPYC, Intel Xeon).", "rev-vdW-DF2 single point of a molecule in our DFT code, with a search for lower electronic states, 2 runs (2 to 4 atoms): 13 to 19 s each on 8 vCPUs (AMD EPYC, AMD EPYC 9755).", "RPBE single point of a molecule in our DFT code, with a search for lower electronic states, 2 runs (2 to 4 atoms): 10 to 11 s each on 8 vCPUs (AMD EPYC).", "HSE06-D3(BJ) single point of a molecule in our DFT code, with a search for lower electronic states, 2 runs (2 to 4 atoms): 18 to 22 s each on 8 vCPUs (AMD EPYC).", "rev-vdW-DF2 single point in our DFT code, with a search for lower electronic states (128 atoms): 114 s on 16 vCPUs (AMD EPYC).", "RPBE single point in our DFT code, with a search for lower electronic states (128 atoms): 132 s on 16 vCPUs (AMD EPYC).", "HSE06-D3(BJ) single point in our DFT code, with a search for lower electronic states (128 atoms): 29 s on one H200.", "rev-vdW-DF2 single points on 6 structures in our DFT code, with a search for lower electronic states (132 atoms): 2,464 s on 16 vCPUs (Intel Xeon).", "RPBE single points on 6 structures in our DFT code, with a search for lower electronic states (132 atoms): 1,768 s on 16 vCPUs (AMD EPYC 9755).", "HSE06-D3(BJ) single points on 6 structures in our DFT code, with a search for lower electronic states (132 atoms): 194 s on one H100.", "r²SCAN+rVV10 force constants by finite differences in our DFT code, 7 runs (128 to 132 atoms): 587 to 3,814 s each on 16 vCPUs (AMD EPYC, AMD EPYC 9755, Intel Xeon, Intel Xeon Platinum 8488C).", "r²SCAN+rVV10 force constants by finite differences in our DFT code, 2 runs (2 to 4 atoms): 40 to 98 s each on 8 vCPUs (AMD EPYC, AMD EPYC 9755)."]}